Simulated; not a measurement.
{"formula": "Zr3CoAl3Si2", "space_group": "P-62m", "property": "relaxed structure and formation energy", "method": {"name": "r²SCAN", "program": "dft", "known_error": "On magnetic metals in our tests, it missed measured formation enthalpies by 0.08 eV per atom and volumes by 2% on average. Its competing phases and elements may have used any of our builds. Put on one zero, their energies agreed within 0.13 meV per atom in nine of ten, but about one magnetic run in fifty ended in another state."}, "notes": ["A learned potential took the relaxation's first steps, and DFT finished it. No distortion of lower symmetry was looked for, except any that an order of spins or orbitals brings, so the crystal may be unstable against one.", "The hull is built from a list of measured and predicted phases of these elements, in the same method. Most of those were relaxed by a learned potential and then loosely by DFT, which in a few left the potential's cell as it was.", "In our tests the cohesive energies of 22 transition metals missed by 0.4 eV per atom on average, and a compound carries its elements' errors in proportion.", "The states at the Fermi level are averaged over about 0.1 eV.", "Our list of phases has no other structure of this formula, so none was compared.", "r²SCAN puts the magnetic metals Cr, Fe and Co too low in energy beside many of their compounds, so one that has been made can seem unstable, most of all where that element is among its competing phases. In our tests, the formation energies of CoSb, Co₂P, Zr₂Co, HfCo₂, FeGe, FeSi and Cr₃Si lay about 0.1 to 0.2 eV per atom above measured ones, but those of Pt's alloys with Cr or Fe (CrPt₃, FePt, FePt₃ and Fe₃Pt) lay about as far below.", "r²SCAN can give a metal moments that are too large, or that the real one lacks, and can choose the wrong order."], "values": {"formation_energy_eV_per_atom": -0.71, "energy_above_hull_meV_per_atom": 47, "cohesive_energy_eV_per_atom": 5.37, "band_gap_eV": 0.0, "states_at_fermi_level_per_eV_per_atom": 0.44, "unenhanced_sommerfeld_coefficient_mJ_per_K2_per_mol_of_atoms": 1.03, "density_g_per_cm3": 5.27, "volume_Å3_per_atom": 16.44, "magnetic_order": "ferromagnetic", "kind_of_order_is_decided_in_this_method": true, "net_moment_μB_per_formula_unit": 1.46, "dimensions_of_bonding": 3, "is_polar": false, "nearest_neighbours_Å": {"Co–Al": 2.5, "Al–Si": 2.59, "Zr–Co": 2.63}, "neighbours": {"Zr": "1 Co at 2.63 Å, 4 Si at 2.81 Å, 6 Al (4 at 3.00 and 2 at 3.11 Å) and 4 Zr at 3.53 Å", "Co": "6 Al at 2.50 Å and 3 Zr at 2.63 Å", "Al": "2 Co at 2.50 Å, 2 Si at 2.59 Å, 2 Al at 2.74 Å and 6 Zr (4 at 3.00 and 2 at 3.11 Å)", "Si": "3 Al at 2.59 Å and 6 Zr at 2.81 Å"}, "shortest_distances_of_other_pairs_Å": {"Si–Si": 3.84, "Co–Co": 3.87}, "lowest_mixture_of_other_formulas": [{"formula": "ZrSi", "space_group": "Cmcm", "share_of_atoms": 0.444, "formation_energy_eV_per_atom": -0.98, "structure_is_from": "the Materials Project"}, {"formula": "ZrAl2", "space_group": "P6_3/mmc", "share_of_atoms": 0.333, "formation_energy_eV_per_atom": -0.607, "structure_is_from": "the Materials Project"}, {"formula": "CoAl", "space_group": "Pm-3m", "share_of_atoms": 0.222, "formation_energy_eV_per_atom": -0.537, "structure_is_from": "the Materials Project"}], "energy_above_that_mixture_meV_per_atom": 47}, "structure": {"cell": {"a": 6.643, "c": 3.872}, "sites": [["Zr", "3f", 0.3953, 0, 0], ["Co", "1a", 0, 0, 0], ["Al", "3g", 0.7618, 0, 0.5], ["Si", "2d", "1/3", "2/3", 0.5]], "relaxed_in": "r²SCAN", "before_relaxation": {"source": "a calculated one from the Alexandria database", "space_group": "P-62m", "cell": {"a": 6.659, "c": 3.883}, "sites": [["Zr", "3f", 0.3996, 0, 0], ["Co", "1a", 0, 0, 0], ["Al", "3g", 0.7625, 0, 0.5], ["Si", "2d", "1/3", "2/3", 0.5]]}}, "notes_on_the_results": {"notes": ["The formation energy is relative to ω-Zr (lower in r²SCAN than its usual form), ferromagnetic fcc Co (lower in r²SCAN than its usual form), fcc Al and diamond Si."]}, "run_times": {"relaxation_and_ground_state": ["The learned potential PET-OMat, first guess at the structure, which DFT may not use (9 atoms): 9 s on 4 vCPUs (AMD EPYC).", "r²SCAN single point, 8 runs (9 atoms): from 9 s (243 k-points, light settings) to 37 s (832 k-points, spin-polarised) on 4 vCPUs (AMD EPYC), summing to 2.1 min.", "r²SCAN single point, 3 runs (spin-polarised): from 16 s (18 atoms, 162 k-points, light settings) to 30 s (18 atoms, 416 k-points) on 16 vCPUs (AMD EPYC), summing to 64 s.", "r²SCAN relaxation (9 atoms, 360 k-points, spin-polarised, 5 steps): 14 s on 16 vCPUs (AMD EPYC).", "r²SCAN single point (18 atoms, 180 k-points, spin-polarised, light settings): 31 s on 16 vCPUs (AMD EPYC).", "r²SCAN single point (18 atoms, 135 k-points, spin-polarised, light settings): 54 s on 4 vCPUs (AMD EPYC).", "r²SCAN single point with band energies (9 atoms, 832 k-points, bands at 144 k-points, spin-polarised): 17 s on 16 vCPUs (AMD EPYC).", "Together these used 46 vCPU-minutes."]}}